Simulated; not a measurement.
{"formula": "LiGaO2", "space_group": "Pna2_1", "property": "relaxed structure and ground state", "method": {"name": "rVV10", "program": "VASP 6.6.1", "in_general": "The crystal is relaxed with density functional theory in VASP, a plane-wave PAW code, using rVV10, a nonlocal van der Waals functional, with spin. DFT starts from a learned potential's guess (PET-MAD or PET-OMat) where that lies near the starting structure, and from the starting structure too where the guess goes far. A few collinear magnetic orders are tried wherever a moment survives, and the relaxation keeps the starting symmetry unless such an order lowers it. All this is at 0 K, for perfectly ordered crystals, without zero-point energy, spin–orbit coupling or a Hubbard U. VASP gives the energies, forces and stresses, and our own optimiser moves the atoms and the cell, with the stress corrected for the finite cutoff."}, "structure": {"cell": {"a": 5.462, "b": 6.405, "c": 5.081}, "sites": [["Li", "4a", 0.082, 0.1245, 0], ["Ga", "4a", 0.0842, 0.6259, -0.0034], ["O", "4a", 0.0723, 0.6158, 0.6247], ["O", "4a", 0.0884, 0.1345, 0.6095]], "relaxed_in": "rVV10", "starting_structure": "a measured one from the Crystallography Open Database", "before_relaxation": {"space_group": "Pna2_1", "cell": {"a": 5.395, "b": 6.367, "c": 5.005}, "sites": [["Li", "4a", 0.082, 0.128, 0], ["Ga", "4a", 0.0823, 0.6263, 0.01], ["O", "4a", 0.0682, 0.6117, 0.6405], ["O", "4a", 0.0931, 0.1376, 0.6163]]}}, "values": {"volume_Å3_per_atom": 11.11, "density_g_per_cm3": 4.06, "formation_energy_eV_per_atom": -2.152, "band_gap_eV": 2.95, "least_direct_gap_eV": 2.95, "magnetic_order": "none"}, "measured": ["Measured at an unlisted temperature: a = 5.395 Å, b = 6.367 Å and c = 5.005 Å (Inorganic Materials (USSR) 37, 281, 2001; COD 1526802). The relaxed volume is 3.4% larger. In the measured cell, the relaxed fractional coordinates put every atom within 0.05 Å of its measured place."], "notes_on_the_results": {"notes": ["Relaxed LiGaO₂: space group Pna2_1, 16 atoms in the primitive cell, 11.11 Å³ per atom, 4.06 g/cm³", "Neighbours: Li has 4 O (1 at 1.97, 1 at 1.98 and 2 at 1.99 Å) [LiO₄ tetrahedron, angles 108 to 115°]. Ga has 4 O (2 at 1.88 and 2 at 1.89 Å) [GaO₄ tetrahedron]. O1 has 2 Ga at 1.88 and 1.89 Å and 2 Li at 1.97 and 1.99 Å. O2 has 2 Ga at 1.88 and 1.89 Å and 2 Li at 1.98 and 1.99 Å. The shortest Li–Ga distance is 3.11 Å, Li–Li 3.13 Å and Ga–Ga 3.15 Å.", "Formation energy: −2.152 eV per atom, from bcc Li (space group Im-3m), α-Ga (space group Cmce) and O₂ molecules.", "Magnetism: no moments survive from a start with parallel spins.", "Band gap (rVV10): 2.95 eV, direct, at Γ."]}, "run_times": {"this_calculation": ["VASP, rVV10 single point, 2 runs (16 atoms): 45 s (36 k-points, spin-polarised, light settings) and 59 s (120 k-points) on 32 vCPUs.", "The learned potential PET-OMat, finite-difference Hessian to precondition DFT's relaxation (16 atoms): 9 s on 4 vCPUs (AMD EPYC).", "VASP, rVV10 relaxation (16 atoms, 36 k-points, 3 steps): 88 s on 32 vCPUs (AMD EPYC).", "VASP, rVV10 single point with band energies (16 atoms, 54 k-points, bands at 97 k-points): 81 s on 32 vCPUs (AMD EPYC).", "Together these used 2.4 vCPU-hours."]}}